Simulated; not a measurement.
{"material": "amorphous SiO₂/largely crystalline HfO₂ with an oxide layer of 75% Ce and 25% Ga", "family": "dipole layers between amorphous silica and largely crystalline hafnia", "design": {"dopant": "Ce", "codopant": "Ga", "share": 25}, "added_cations_1e14_per_cm2": {"Ce": 5.44, "Ga": 1.81}, "method": "Learned potentials made this structure. NEP89 quenched the two films, and PET-MAD relaxed them, and then, with every mass set to 25 u, melted the middle of the stack at 5000 K, held it at 3200 K for 4.5 ps, cooled it to 1400 K in 9 ps and then to 100 K, and relaxed it. r²SCAN at 500 eV (PAW, Γ point, dipole correction) then relaxed it for up to 12 steps, towards 0.12 eV/Å. Atoms tagged 0 stayed where the potentials put them, and those tagged 2 moved as one body. The undoped stacks' and crystalline oxides' values were calculated beforehand in the DFT code, with the same PAW files. A threshold shift is the vacuum step of a blank, which is the same stack with a layer of HfO₂, less this stack's.", "check_against_measurements": "This method missed its check: for six elements, differences between mean shifts were 0.32 V off, where 0.25 was allowed and predicting no change gives 0.44. That supports a large change's direction, and not its size. The other quantities are unchecked. No measured shift was compared for Ce. No measured shift was compared for Ga.", "limits": "There is no silicon channel, gate metal or fixed charge, and the layer was put at the interface by hand. The potentials have no explicit long-range electrostatics. PET-MAD's energies favour large dipoles more than r²SCAN's do, so it probably exaggerates differences between layers. The slab's free faces can set its gap. The melt's height is fixed by an assumed volume for each oxide, which the added thickness mostly repeats.", "note": "This is one small glass. Its step scatters from glass to glass by 0.6 to 1.2 V, depending on the layer, so only the mean of many is a prediction. A state's shares are as the DFT code divides it among the atoms, and another division would give other shares.", "zero_of_the_shifts": "The blank only adds HfO₂ to HfO₂, which should shift nothing, yet its vacuum step lies 0.26 ± 0.05 V from that of the stack with no layer, for an unknown cause. So the zero of these shifts is unsure by about that much, and those from the blank were mostly more negative than the measured ones.", "threshold_shift_of_all_cells_V": {"mean": -0.463, "standard_error": 0.065, "cells": 123, "mean_from_the_stack_with_no_layer": -0.201}, "r2SCAN": {"vacuum_step_hafnia_less_silica_eV": -0.123, "slab_gap_eV": 0.648, "highest_filled_state_shares": {"O": 0.94, "Si": 0.0, "Hf": 0.05, "Ce": 0.01, "Ga": 0.0}, "lowest_empty_state_shares": {"O": 0.03, "Si": 0.0, "Hf": 0.0, "Ce": 0.97, "Ga": 0.0}, "threshold_shift_V": -0.331, "largest_force_left_eV_per_angstrom": 0.09, "dopants": {"Ce": {"effective_coordination_number": 5.57, "oxygen_bond_angstrom": 2.257, "share_of_its_oxygens_on_Si": 0.5, "share_of_its_oxygens_on_Hf": 0.74}, "Ga": {"effective_coordination_number": 4.01, "oxygen_bond_angstrom": 1.86, "share_of_its_oxygens_on_Si": 0.38, "share_of_its_oxygens_on_Hf": 0.5}}, "Si_O_Si_bridges": 38, "oxygens_on_one_Si": 20, "O_O_bonds": 0}, "structure_from_the_learned_potentials": {"cell_angstrom": [10.5, 10.5, 30.0], "elements": "O O Si Si Si O O O Si O O Si O O Si O Si O Si Si O O O O O Si O Si O O O O Si O Si Si O O Si O O O O Si O O O O O O Si O O Si O O O O O O Si O Si O Si Si O O O Si Si O O O O O O O Hf O O Hf O Hf O Hf Hf O Hf O Hf Hf O O Hf O O O Hf O O O O O O Hf O O Hf O O Hf O O Hf O Hf O Hf O Hf Hf Hf O Hf O Hf O O O Hf O O O O O O O O O Hf O O Hf O Ce Ga O Ce O Ga Ce O O O O O Ce Ce O O O Ce O O O O", "tags": "11100011100110011011101000011110000000100010011110101111001111101011100022111121112122111221121122212221122111211111211112212211121212112211111211111111111111111111111", "positions_angstrom": [[4.485, 0.398, 11.068], [9.012, 9.956, 11.352], [0.797, 6.412, 11.272], [5.177, 0.056, 7.099], [10.236, 8.836, 7.485], [8.065, 0.122, 8.798], [2.074, 1.964, 10.744], [3.956, 8.468, 11.974], [7.361, 2.005, 11.905], [1.141, 4.42, 7.879], [4.697, 5.555, 5.919], [8.032, 7.126, 16.846], [8.883, 9.565, 14.239], [2.021, 5.082, 5.514], [1.091, 3.98, 6.312], [1.651, 6.946, 12.537], [4.918, 5.513, 14.513], [6.965, 6.523, 7.062], [9.322, 10.331, 9.815], [4.672, 4.094, 9.503], [1.316, 6.45, 9.729], [5.476, 10.496, 8.662], [8.03, 6.912, 9.442], [4.266, 1.364, 6.7], [8.49, 2.088, 7.07], [3.159, 6.142, 6.044], [2.283, 10.496, 5.729], [5.358, 1.048, 9.898], [0.869, 4.837, 11.699], [4.792, 7.106, 14.777], [5.232, 4.782, 10.844], [9.384, 10.019, 6.689], [2.674, 8.983, 6.242], [4.204, 9.258, 6.82], [2.622, 1.268, 6.712], [8.585, 3.684, 6.726], [8.774, 4.814, 7.906], [2.877, 6.382, 7.632], [3.336, 9.861, 11.471], [6.706, 0.15, 6.493], [2.934, 7.616, 5.36], [1.292, 8.655, 7.074], [7.685, 6.504, 15.367], [8.154, 0.487, 7.22], [1.854, 2.555, 6.134], [7.376, 7.782, 12.037], [3.127, 4.525, 9.458], [6.381, 3.146, 12.443], [8.754, 2.653, 11.447], [9.471, 7.399, 7.292], [7.211, 2.441, 16.303], [7.084, 4.106, 6.135], [7.764, 5.267, 11.442], [9.049, 0.015, 12.922], [6.776, 1.339, 10.57], [5.16, 9.665, 14.569], [10.009, 3.853, 5.879], [5.543, 4.683, 8.282], [9.912, 5.11, 14.025], [9.804, 6.998, 11.328], [8.222, 6.79, 11.063], [3.496, 4.807, 14.119], [1.638, 0.784, 9.755], [2.164, 1.002, 8.272], [6.359, 4.688, 11.981], [2.068, 5.464, 8.695], [10.479, 1.023, 9.83], [4.758, 2.482, 9.446], [7.651, 0.865, 13.015], [8.352, 6.4, 7.925], [6.032, 5.204, 6.809], [10.206, 9.215, 9.066], [9.35, 3.328, 22.995], [1.844, 10.188, 22.376], [2.355, 1.853, 20.823], [4.78, 3.149, 20.031], [5.265, 4.66, 15.83], [7.184, 6.306, 18.002], [3.286, 8.588, 22.825], [3.819, 0.102, 17.508], [9.884, 4.919, 21.131], [8.901, 5.127, 18.827], [9.928, 8.672, 24.64], [5.8, 3.808, 21.647], [1.874, 1.593, 24.301], [3.055, 1.552, 22.638], [7.028, 7.261, 20.213], [4.891, 5.6, 21.887], [1.331, 5.106, 13.86], [4.104, 3.37, 22.791], [8.661, 1.409, 22.79], [0.64, 10.486, 20.604], [2.497, 8.158, 17.899], [6.785, 4.744, 23.535], [5.953, 10.251, 21.749], [9.51, 6.712, 17.308], [9.741, 7.022, 22.754], [7.187, 7.735, 24.566], [5.912, 6.608, 23.614], [9.323, 4.343, 16.877], [9.855, 10.163, 22.5], [1.479, 3.544, 22.501], [1.955, 8.64, 24.455], [6.815, 1.97, 21.935], [9.693, 3.26, 19.177], [0.601, 6.914, 24.215], [1.698, 6.804, 22.516], [0.564, 0.88, 15.828], [3.366, 3.743, 16.029], [2.123, 5.132, 20.813], [1.867, 5.019, 24.524], [3.589, 1.662, 19.09], [0.525, 5.515, 18.965], [1.444, 2.974, 13.521], [9.295, 10.042, 16.359], [4.251, 2.799, 17.565], [8.694, 5.232, 22.756], [3.362, 1.852, 15.164], [0.894, 3.476, 20.458], [10.137, 1.682, 21.168], [0.522, 6.656, 20.744], [2.998, 5.165, 22.816], [0.486, 3.376, 24.195], [5.333, 7.638, 19.213], [8.357, 8.531, 23.161], [9.87, 1.411, 24.483], [3.857, 8.917, 19.245], [1.423, 4.231, 15.896], [8.95, 6.893, 19.883], [7.354, 10.325, 23.159], [1.744, 1.073, 14.211], [9.891, 5.202, 24.536], [7.044, 4.911, 20.241], [5.371, 8.38, 22.378], [7.423, 6.838, 22.18], [3.072, 8.285, 20.89], [3.916, 6.755, 23.876], [4.282, 0.012, 23.063], [7.598, 3.351, 15.017], [2.208, 10.431, 19.262], [1.666, 9.935, 17.269], [3.347, 5.287, 17.494], [1.752, 2.694, 18.606], [0.662, 10.261, 24.089], [8.532, 1.463, 16.622], [10.464, 2.566, 17.33], [8.596, 4.827, 15.198], [2.55, 10.36, 12.816], [3.03, 8.283, 13.967], [7.777, 8.725, 16.689], [4.55, 0.482, 15.81], [1.31, 6.407, 17.118], [5.982, 5.542, 13.293], [10.427, 0.857, 13.04], [10.376, 0.205, 18.17], [0.334, 8.585, 20.398], [7.41, 9.126, 20.866], [6.669, 8.339, 14.007], [0.306, 2.762, 11.643], [1.811, 6.745, 15.073], [4.766, 0.17, 20.103], [2.537, 9.857, 15.334], [5.341, 4.652, 18.315], [6.081, 1.385, 15.983], [6.939, 3.394, 17.644], [2.203, 9.853, 10.285], [0.281, 8.747, 16.447]]}, "structure_after_r2SCAN": {"cell_angstrom": [10.5, 10.5, 30.0], "elements": "O O Si Si Si O O O Si O O Si O O Si O Si O Si Si O O O O O Si O Si O O O O Si O Si Si O O Si O O O O Si O O O O O O Si O O Si O O O O O O Si O Si O Si Si O O O Si Si O O O O O O O Hf O O Hf O Hf O Hf Hf O Hf O Hf Hf O O Hf O O O Hf O O O O O O Hf O O Hf O O Hf O O Hf O Hf O Hf O Hf Hf Hf O Hf O Hf O O O Hf O O O O O O O O O Hf O O Hf O Ce Ga O Ce O Ga Ce O O O O O Ce Ce O O O Ce O O O O", "tags": "11100011100110011011101000011110000000100010011110101111001111101011100022111121112122111221121122212221122111211111211112212211121212112211111211111111111111111111111", "positions_angstrom": [[4.4, 0.386, 11.048], [9.008, 9.946, 11.348], [0.768, 6.399, 11.282], [5.177, 0.056, 7.099], [10.236, 8.836, 7.485], [8.065, 0.122, 8.798], [2.065, 1.962, 10.732], [3.913, 8.44, 11.985], [7.357, 1.974, 11.909], [1.141, 4.42, 7.879], [4.697, 5.555, 5.919], [8.007, 7.11, 16.906], [8.866, 9.5, 14.208], [2.021, 5.082, 5.514], [1.091, 3.98, 6.312], [1.626, 6.943, 12.537], [4.92, 5.485, 14.526], [6.965, 6.523, 7.062], [9.319, 10.328, 9.814], [4.678, 4.095, 9.51], [1.297, 6.424, 9.738], [5.476, 10.496, 8.662], [8.019, 6.903, 9.442], [4.266, 1.364, 6.7], [8.49, 2.088, 7.07], [3.159, 6.142, 6.044], [2.283, 10.496, 5.729], [5.331, 1.025, 9.916], [0.798, 4.829, 11.723], [4.801, 7.087, 14.77], [5.232, 4.79, 10.854], [9.384, 10.019, 6.689], [2.674, 8.983, 6.242], [4.204, 9.258, 6.82], [2.622, 1.268, 6.712], [8.585, 3.684, 6.726], [8.774, 4.814, 7.906], [2.877, 6.382, 7.632], [3.282, 9.826, 11.478], [6.706, 0.15, 6.493], [2.934, 7.616, 5.36], [1.292, 8.655, 7.074], [7.674, 6.483, 15.416], [8.154, 0.487, 7.22], [1.854, 2.555, 6.134], [7.356, 7.777, 12.042], [3.132, 4.523, 9.451], [6.38, 3.124, 12.433], [8.731, 2.618, 11.387], [9.471, 7.399, 7.292], [7.197, 2.411, 16.319], [7.084, 4.106, 6.135], [7.763, 5.259, 11.451], [9.048, -0.012, 12.923], [6.739, 1.231, 10.634], [5.235, 9.627, 14.606], [10.009, 3.853, 5.879], [5.543, 4.683, 8.282], [9.913, 5.139, 14.102], [9.783, 7.0, 11.328], [8.203, 6.785, 11.065], [3.495, 4.799, 14.119], [1.628, 0.774, 9.751], [2.164, 1.002, 8.272], [6.361, 4.669, 11.988], [2.068, 5.464, 8.695], [10.471, 1.021, 9.818], [4.793, 2.484, 9.464], [7.679, 0.872, 13.047], [8.352, 6.4, 7.925], [6.032, 5.204, 6.809], [10.206, 9.215, 9.066], [9.343, 3.24, 23.053], [1.838, 10.101, 22.434], [2.35, 1.762, 20.874], [4.771, 3.078, 20.075], [5.258, 4.65, 15.856], [7.159, 6.283, 18.048], [3.28, 8.501, 22.882], [3.8, 0.093, 17.526], [9.872, 4.836, 21.176], [8.882, 5.088, 18.886], [9.922, 8.585, 24.697], [5.787, 3.718, 21.716], [1.868, 1.506, 24.359], [3.049, 1.465, 22.696], [6.98, 7.197, 20.292], [4.883, 5.514, 21.929], [1.317, 5.068, 13.87], [4.097, 3.283, 22.848], [8.655, 1.322, 22.848], [0.662, 10.404, 20.696], [2.499, 8.108, 17.907], [6.779, 4.657, 23.593], [5.943, 10.195, 21.808], [9.488, 6.741, 17.382], [9.734, 6.935, 22.811], [7.181, 7.648, 24.624], [5.905, 6.521, 23.672], [9.328, 4.348, 16.925], [9.848, 10.076, 22.557], [1.473, 3.457, 22.559], [1.949, 8.553, 24.512], [6.782, 1.867, 21.988], [9.7, 3.227, 19.206], [0.594, 6.827, 24.272], [1.692, 6.717, 22.574], [0.539, 0.86, 15.806], [3.37, 3.734, 16.062], [2.108, 5.04, 20.857], [1.861, 4.932, 24.582], [3.576, 1.6, 19.13], [0.506, 5.516, 19.004], [1.421, 2.954, 13.509], [9.318, 10.007, 16.388], [4.226, 2.787, 17.608], [8.688, 5.145, 22.813], [3.359, 1.854, 15.164], [0.89, 3.397, 20.515], [10.129, 1.593, 21.205], [0.499, 6.589, 20.818], [2.992, 5.078, 22.873], [0.48, 3.289, 24.253], [5.258, 7.495, 19.284], [8.351, 8.444, 23.219], [9.864, 1.324, 24.54], [3.837, 8.835, 19.311], [1.419, 4.189, 15.89], [8.905, 6.822, 19.975], [7.348, 10.238, 23.216], [1.738, 1.063, 14.23], [9.884, 5.115, 24.594], [7.007, 4.836, 20.274], [5.365, 8.293, 22.435], [7.416, 6.76, 22.24], [3.05, 8.213, 20.941], [3.91, 6.668, 23.934], [4.276, -0.075, 23.12], [7.609, 3.321, 15.035], [2.185, 10.355, 19.29], [1.686, 9.878, 17.289], [3.309, 5.262, 17.5], [1.737, 2.621, 18.646], [0.656, 10.174, 24.146], [8.51, 1.424, 16.628], [10.45, 2.531, 17.352], [8.59, 4.802, 15.256], [2.501, 10.32, 12.825], [2.987, 8.223, 13.984], [7.76, 8.706, 16.688], [4.521, 0.46, 15.821], [1.27, 6.361, 17.149], [5.996, 5.512, 13.313], [10.421, 0.834, 13.038], [10.367, 0.138, 18.114], [0.332, 8.514, 20.425], [7.358, 9.064, 20.888], [6.702, 8.282, 14.066], [0.291, 2.731, 11.639], [1.84, 6.713, 15.072], [4.738, 0.086, 20.148], [2.59, 9.866, 15.348], [5.319, 4.608, 18.398], [6.04, 1.386, 15.983], [6.926, 3.363, 17.657], [2.149, 9.831, 10.29], [0.312, 8.712, 16.393]]}, "run_times": ["melt and quench of 2 cells with the learned potential PET-MAD, 64 runs (167 atoms): 2,063 to 5,001 s each on 4 vCPUs (AMD EPYC, Intel Xeon).", "r²SCAN relaxation, 128 runs (167 atoms): 434 to 13,799 s each on 16 vCPUs (AMD EPYC, Intel Xeon).", "HSE06 single point, 4 runs (167 atoms): 563 to 1,136 s each on 16 vCPUs (AMD EPYC, Intel Xeon)."]}